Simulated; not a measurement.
{"material": "amorphous Ta₀.₇La₀.₃O₂.₂ on monolayer WSe₂", "family": "amorphous insulators on monolayer channels", "design": {"channel": "WSe2", "host": "Ta", "guest": "La", "share": 0.3, "nitrogen": 0}, "what": "one periodic stack of amorphous Ta₀.₇La₀.₃O₂.₂ and monolayer WSe₂, with two interfaces", "formula": "La11Ta25W12H8O83Se24", "method": "A stack is periodic, with one perfect trigonal prismatic sheet of 12 formula units between the two faces of a film of the insulator. The film was melted and quenched alone by the learned potential PET-MAD, with every mass set to 25 u, and four hydrogens on each face, which extra anions balance (two H₂O in an oxide). Restraints kept it within 21 Å, the anions apart, and each hydrogen on an anion near its face. That potential, with D3's dispersion, laid the sheet on the film and set the stack's height. Then r²SCAN+rVV10 relaxed its atoms for up to about eight steps at Γ, and r²SCAN at one other k-point lined up the sheet and the film's middle by the potentials at their atoms. The insulator's edges are medians over 6 cells of the glass alone, which PET-MAD quenched and r²SCAN relaxed. They are from PBE0 with 1/ε∞ of exact exchange, in one snapshot of PET-MAD's zero-point and 300 K vibrations. The sheet is cut from the 2H crystal, as r²SCAN+rVV10 relaxes that. Its edges are the free sheet's in HSE06, each moved as spin–orbit coupling moves r²SCAN's. The code is our DFT code, but for the crystal, the spin–orbit shifts and the glass's ε∞, which are VASP's.", "check_against_measurements": {"summary": "This method failed its check, against 20 barriers for holes by photoemission on MoS₂ and WS₂ of one or more layers. A change of insulator was 1.31 eV off (root mean square), where 0.5 was allowed and predicting no change gives 1.28. The values were 1.0 eV off, and the worst, one each of TiO₂ and ZnO, 2.5 eV. Three changes of channel on silica were 0.95 eV off, against 0.57. Six conduction edges by internal photoemission were from 0.4 eV too low to 1.4 eV too high. These figures are from before hydrogen was tethered to the anions in the melt. The channel's gap, which the barrier for electrons subtracts, is unchecked, as are the density, the permittivity and the bonds.", "properties": {}}, "caveats": ["The barriers rest on the dipoles of the film's faces, which the potential and the assumed amount of hydrogen set, and the standard errors leave that out. The potential feels no long-range field, and nothing keeps a film unpolarised. So a stack's barriers are for the film's middle, between faces whose own can differ by 2 eV. An insulator that is grown on a sheet may meet it quite differently, and its screening of the sheet's gap isn't included.", "A stack has a gap if r²SCAN gives it over 0.3 eV at its one k-point. The others are averaged in, and the mean is unsound if they are the majority.", "By our own rule, a cell is partly crystallised if its cations' strongest Bragg peak is over half a perfect crystal's. Glassy ones have 0.15 to 0.4 of it, and some lie between.", "The hybrid's gaps of these glasses can miss those of real films by about 2 eV either way. Silica's is 9.9 eV against a measured 8.9 (Afanas'ev and Stesmans, 2000).", "The quick quench leaves defects in some films, such as molecules of water, or silicon with under four anions."], "this_stack": {"electron_barrier_ev": 1.153, "hole_barrier_ev": 2.813, "r2scan_gap_at_one_k_point_ev": 2.279}, "mean_of_all_stacks": {"electron_barrier_ev": 1.087, "hole_barrier_ev": 2.877, "percent_with_a_gap": 100.0}, "partly_crystallised": false, "strongest_bragg_peak_of_the_cations": 0.237, "closest_pair_across_without_hydrogen": {"atoms": "Se–O", "angstrom": 3.0}, "hydrogens_on_no_anion": 0, "oxygens_with_two_or_more_hydrogens": 0, "quench_ps": 14.7, "structure_from_learned_potential": {"lattice_angstrom": [[11.424, 0.0, 0.0], [-5.712, 9.894, 0.0], [0.0, 0.0, 26.169]], "sites_fractional": [["W", 0.1594, 0.6708, 0.0562], ["Se", 0.8264, 0.3371, 0.9916], ["Se", 0.8234, 0.3349, 0.1184], ["W", 0.3253, 0.003, 0.0551], ["Se", 0.9925, 0.6694, 0.9926], ["Se", 0.9915, 0.6693, 0.1194], ["W", 0.159, 0.1696, 0.0553], ["Se", 0.8257, 0.8369, 0.9923], ["Se", 0.8246, 0.8365, 0.1187], ["W", 0.3256, 0.503, 0.0551], ["Se", 0.9926, 0.1707, 0.9921], ["Se", 0.992, 0.1699, 0.1188], ["W", 0.4914, 0.8362, 0.0548], ["Se", 0.159, 0.5052, 0.9929], ["Se", 0.1601, 0.5034, 0.119], ["W", 0.492, 0.3359, 0.0549], ["Se", 0.1581, 0.0025, 0.9917], ["Se", 0.159, 0.0033, 0.119], ["W", 0.6586, 0.6688, 0.055], ["Se", 0.3249, 0.3363, 0.9915], ["Se", 0.3257, 0.3364, 0.1186], ["W", 0.8253, 0.0037, 0.0553], ["Se", 0.492, 0.6692, 0.9914], ["Se", 0.4924, 0.6693, 0.1179], ["W", 0.6576, 0.1697, 0.0545], ["Se", 0.3244, 0.8356, 0.9916], ["Se", 0.3268, 0.8377, 0.1189], ["W", 0.8245, 0.5025, 0.0555], ["Se", 0.4913, 0.1694, 0.991], ["Se", 0.4919, 0.1695, 0.1187], ["W", 0.9924, 0.8365, 0.0557], ["Se", 0.6591, 0.5027, 0.9914], ["Se", 0.6577, 0.5024, 0.1187], ["W", 0.9924, 0.3372, 0.0557], ["Se", 0.6589, 0.003, 0.9913], ["Se", 0.6575, 0.0032, 0.1178], ["O", 0.1919, 0.3408, 0.2697], ["O", 0.5994, 0.7861, 0.3068], ["O", 0.3092, 0.9163, 0.7959], ["O", 0.6935, 0.7194, 0.5403], ["O", 0.8835, 0.9623, 0.3131], ["La", 0.1671, 0.7127, 0.7497], ["La", 0.8319, 0.0944, 0.7574], ["O", 0.8439, 0.8559, 0.7523], ["Ta", 0.785, 0.0699, 0.299], ["Ta", 0.8416, 0.7524, 0.815], ["O", 0.1597, 0.1119, 0.3395], ["O", 0.9061, 0.2226, 0.4354], ["Ta", 0.9101, 0.0759, 0.4583], ["O", 0.1948, 0.3797, 0.7379], ["Ta", 0.3657, 0.3779, 0.4537], ["O", 0.718, 0.0016, 0.3683], ["O", 0.6326, 0.088, 0.2933], ["Ta", 0.8783, 0.4026, 0.6871], ["O", 0.8501, 0.2126, 0.6691], ["O", 0.7565, 0.2028, 0.5647], ["O", 0.5811, 0.5193, 0.6207], ["Ta", 0.3726, 0.398, 0.7484], ["O", 0.1739, 0.3899, 0.5724], ["O", 0.3178, 0.2108, 0.4875], ["O", 0.8077, 0.4255, 0.6205], ["O", 0.4006, 0.8706, 0.3151], ["O", 0.0613, 0.4663, 0.6501], ["Ta", 0.2765, 0.8264, 0.5312], ["O", 0.814, 0.5705, 0.5444], ["O", 0.221, 0.171, 0.5954], ["Ta", 0.1864, 0.548, 0.5906], ["O", 0.6133, 0.1901, 0.3904], ["Ta", 0.4136, 0.734, 0.2868], ["O", 0.9985, 0.2162, 0.8121], ["Ta", 0.8172, 0.3938, 0.545], ["O", 0.3043, 0.6715, 0.5341], ["O", 0.8122, 0.7947, 0.6326], ["O", 0.0921, 0.9192, 0.4202], ["O", 0.381, 0.5789, 0.3375], ["O", 0.3985, 0.0749, 0.7094], ["La", 0.5029, 0.1474, 0.4695], ["O", 0.7704, 0.007, 0.2288], ["O", 0.4776, 0.7928, 0.2198], ["O", 0.3934, 0.8091, 0.7106], ["Ta", 0.2618, 0.5412, 0.3908], ["O", 0.9175, 0.2495, 0.3043], ["O", 0.7555, 0.8585, 0.8381], ["Ta", 0.0915, 0.4178, 0.2817], ["O", 0.5009, 0.572, 0.7349], ["O", 0.7347, 0.5729, 0.8045], ["O", 0.8378, 0.6571, 0.2364], ["O", 0.1317, 0.4002, 0.888], ["O", 0.0017, 0.4836, 0.5454], ["La", 0.96, 0.6938, 0.6215], ["O", 0.5639, 0.0813, 0.639], ["O", 0.0074, 0.0834, 0.7068], ["O", 0.9561, 0.5898, 0.7025], ["O", 0.4225, 0.1591, 0.3095], ["O", 0.9927, 0.6202, 0.4049], ["O", 0.4788, 0.1638, 0.8417], ["O", 0.2898, 0.0048, 0.5419], ["O", 0.988, 0.4195, 0.2242], ["Ta", 0.0288, 0.9463, 0.3545], ["O", 0.6868, 0.3491, 0.705], ["Ta", 0.0343, 0.947, 0.7335], ["O", 0.6643, 0.9578, 0.6884], ["O", 0.3171, 0.3951, 0.8196], ["O", 0.1626, 0.7802, 0.478], ["O", 0.6012, 0.7445, 0.4189], ["La", 0.6897, 0.3508, 0.7909], ["Ta", 0.3582, 0.09, 0.7798], ["O", 0.1893, 0.0779, 0.7744], ["Ta", 0.1748, 0.0803, 0.5371], ["O", 0.089, 0.4524, 0.356], ["O", 0.068, 0.1382, 0.495], ["O", 0.7471, 0.3419, 0.478], ["Ta", 0.7554, 0.5808, 0.3003], ["O", 0.8, 0.7197, 0.3505], ["O", 0.8999, 0.0732, 0.601], ["Ta", 0.6271, 0.5204, 0.5537], ["O", 0.363, 0.985, 0.3997], ["La", 0.5528, 0.7089, 0.665], ["O", 0.4851, 0.4932, 0.5092], ["La", 0.1226, 0.2726, 0.6516], ["La", 0.8519, 0.3766, 0.3956], ["La", 0.5261, 0.7557, 0.4989], ["O", 0.0178, 0.8062, 0.7873], ["Ta", 0.1472, 0.3893, 0.8151], ["Ta", 0.8241, 0.8901, 0.5743], ["La", 0.5095, 0.2759, 0.6461], ["O", 0.2393, 0.3479, 0.3994], ["O", 0.3415, 0.61, 0.6311], ["O", 0.1441, 0.5484, 0.8007], ["O", 0.8012, 0.4581, 0.3205], ["O", 0.1736, 0.7425, 0.5935], ["O", 0.3433, 0.5463, 0.4548], ["O", 0.7763, 0.9678, 0.5041], ["O", 0.5857, 0.3347, 0.5544], ["O", 0.6086, 0.0846, 0.7653], ["O", 0.8771, 0.3428, 0.7558], ["O", 0.6489, 0.8956, 0.5922], ["O", 0.0935, 0.8288, 0.3334], ["O", 0.4856, 0.3741, 0.4108], ["O", 0.4587, 0.9288, 0.5061], ["O", 0.2652, 0.7047, 0.3979], ["O", 0.5747, 0.4919, 0.2909], ["O", 0.2297, 0.6047, 0.2686], ["La", 0.3586, 0.32, 0.3224], ["Ta", 0.7121, 0.8294, 0.3656], ["Ta", 0.7343, 0.0832, 0.6176], ["O", 0.4651, 0.297, 0.7681], ["O", 0.8921, 0.9464, 0.4088], ["Ta", 0.5163, 0.9902, 0.7064], ["O", 0.3431, 0.3133, 0.6823], ["O", 0.0011, 0.9162, 0.554], ["O", 0.8995, 0.7497, 0.8833], ["O", 0.0866, 0.8729, 0.6835], ["Ta", 0.4854, 0.0646, 0.3432], ["Ta", 0.1426, 0.785, 0.4013], ["H", 0.8191, 0.9608, 0.2204], ["H", 0.8938, 0.3541, 0.22], ["H", 0.5718, 0.8624, 0.215], ["H", 0.9166, 0.6617, 0.2211], ["H", 0.7386, 0.8583, 0.8742], ["H", 0.4772, 0.0933, 0.8625], ["H", 0.977, 0.8177, 0.9013], ["H", 0.1003, 0.3216, 0.9093]]}, "structure_after_r2scan": {"lattice_angstrom": [[11.424, 0.0, 0.0], [-5.712, 9.894, 0.0], [0.0, 0.0, 26.169]], "sites_fractional": [["W", 0.1427, 0.6799, 0.0545], ["Se", 0.8087, 0.3465, 0.99], ["Se", 0.8073, 0.3454, 0.1174], ["W", 0.308, 0.0122, 0.0536], ["Se", 0.9758, 0.6788, 0.9908], ["Se", 0.9748, 0.6792, 0.1177], ["W", 0.1418, 0.1794, 0.0536], ["Se", 0.8079, 0.8472, 0.9903], ["Se", 0.807, 0.8455, 0.1175], ["W", 0.3077, 0.512, 0.053], ["Se", 0.9745, 0.1798, 0.9904], ["Se", 0.9753, 0.18, 0.1178], ["W", 0.4746, 0.8456, 0.0534], ["Se", 0.1414, 0.5149, 0.9902], ["Se", 0.1434, 0.513, 0.1179], ["W", 0.4748, 0.3461, 0.0532], ["Se", 0.141, 0.0121, 0.9898], ["Se", 0.1417, 0.0128, 0.1176], ["W", 0.6413, 0.6785, 0.0531], ["Se", 0.3079, 0.3455, 0.9893], ["Se", 0.3085, 0.3462, 0.1173], ["W", 0.8076, 0.0132, 0.054], ["Se", 0.4746, 0.6788, 0.9892], ["Se", 0.4745, 0.6777, 0.1164], ["W", 0.641, 0.1791, 0.0534], ["Se", 0.3076, 0.8454, 0.9898], ["Se", 0.3098, 0.8469, 0.1179], ["W", 0.8075, 0.5124, 0.0539], ["Se", 0.4744, 0.1788, 0.9896], ["Se", 0.4746, 0.1796, 0.1173], ["W", 0.9746, 0.8461, 0.0539], ["Se", 0.6421, 0.5125, 0.9893], ["Se", 0.6406, 0.5123, 0.1174], ["W", 0.9758, 0.3474, 0.054], ["Se", 0.6414, 0.0126, 0.9896], ["Se", 0.6402, 0.0124, 0.1173], ["O", 0.1897, 0.3388, 0.2703], ["O", 0.596, 0.7739, 0.3058], ["O", 0.3197, 0.9202, 0.7979], ["O", 0.6964, 0.7132, 0.5431], ["O", 0.88, 0.9606, 0.3117], ["La", 0.1778, 0.7123, 0.7545], ["La", 0.8374, 0.0843, 0.7594], ["O", 0.8519, 0.8531, 0.7516], ["Ta", 0.7837, 0.0693, 0.2977], ["Ta", 0.8466, 0.7541, 0.8157], ["O", 0.156, 0.1042, 0.3378], ["O", 0.9046, 0.2149, 0.4374], ["Ta", 0.9213, 0.0742, 0.4585], ["O", 0.1989, 0.3739, 0.7383], ["Ta", 0.3691, 0.3708, 0.4535], ["O", 0.7108, 0.9943, 0.3658], ["O", 0.6306, 0.0869, 0.2927], ["Ta", 0.8926, 0.3992, 0.689], ["O", 0.8624, 0.2115, 0.67], ["O", 0.7618, 0.198, 0.5661], ["O", 0.5891, 0.5157, 0.6224], ["Ta", 0.3786, 0.396, 0.7482], ["O", 0.1898, 0.3878, 0.5723], ["O", 0.3311, 0.2038, 0.4868], ["O", 0.8245, 0.4269, 0.6223], ["O", 0.4045, 0.8663, 0.3181], ["O", 0.0764, 0.4626, 0.6496], ["Ta", 0.2788, 0.8206, 0.5303], ["O", 0.8204, 0.5656, 0.5457], ["O", 0.2268, 0.1658, 0.5943], ["Ta", 0.1964, 0.5439, 0.5892], ["O", 0.6169, 0.185, 0.3927], ["Ta", 0.4122, 0.7305, 0.2864], ["O", 0.0062, 0.2062, 0.8126], ["Ta", 0.8251, 0.39, 0.5466], ["O", 0.2991, 0.6616, 0.529], ["O", 0.823, 0.7923, 0.6326], ["O", 0.0887, 0.9146, 0.4188], ["O", 0.3798, 0.5738, 0.3382], ["O", 0.4088, 0.0751, 0.7113], ["La", 0.5121, 0.14, 0.4737], ["O", 0.7663, 0.0056, 0.2276], ["O", 0.4736, 0.7963, 0.2201], ["O", 0.3993, 0.8069, 0.7125], ["Ta", 0.2633, 0.5355, 0.392], ["O", 0.9144, 0.2482, 0.3064], ["O", 0.757, 0.8632, 0.8336], ["Ta", 0.0893, 0.4151, 0.2826], ["O", 0.5042, 0.571, 0.7348], ["O", 0.7468, 0.5728, 0.8065], ["O", 0.837, 0.6514, 0.2355], ["O", 0.1324, 0.3868, 0.8891], ["O", 0.0092, 0.4741, 0.5449], ["La", 0.9675, 0.6895, 0.6239], ["O", 0.5737, 0.0812, 0.6413], ["O", 0.0142, 0.0789, 0.7071], ["O", 0.975, 0.588, 0.7039], ["O", 0.4231, 0.1549, 0.313], ["O", 0.9946, 0.6178, 0.4056], ["O", 0.4908, 0.1686, 0.8423], ["O", 0.302, 0.0027, 0.5433], ["O", 0.985, 0.411, 0.2244], ["Ta", 0.0253, 0.9383, 0.3528], ["O", 0.7037, 0.3509, 0.7064], ["Ta", 0.0443, 0.9452, 0.7344], ["O", 0.6724, 0.9553, 0.6887], ["O", 0.3237, 0.3911, 0.8198], ["O", 0.1629, 0.7847, 0.4783], ["O", 0.6068, 0.7447, 0.4195], ["La", 0.7011, 0.3494, 0.793], ["Ta", 0.3674, 0.0928, 0.7812], ["O", 0.1984, 0.0798, 0.7752], ["Ta", 0.1851, 0.0761, 0.536], ["O", 0.0895, 0.447, 0.3572], ["O", 0.0842, 0.1403, 0.4929], ["O", 0.7534, 0.3395, 0.4795], ["Ta", 0.7578, 0.5781, 0.2999], ["O", 0.807, 0.7225, 0.3485], ["O", 0.9076, 0.0689, 0.6024], ["Ta", 0.6332, 0.5154, 0.5549], ["O", 0.3642, 0.9782, 0.4018], ["La", 0.565, 0.7083, 0.664], ["O", 0.4929, 0.4841, 0.5089], ["La", 0.1269, 0.2654, 0.6511], ["La", 0.855, 0.3733, 0.3965], ["La", 0.5286, 0.7462, 0.5006], ["O", 0.0249, 0.8081, 0.7895], ["Ta", 0.1525, 0.3819, 0.816], ["Ta", 0.8345, 0.8882, 0.5739], ["La", 0.5214, 0.2768, 0.6489], ["O", 0.2387, 0.3408, 0.4003], ["O", 0.3621, 0.6213, 0.6247], ["O", 0.1547, 0.5449, 0.8037], ["O", 0.8083, 0.4598, 0.321], ["O", 0.178, 0.736, 0.5925], ["O", 0.353, 0.5414, 0.4544], ["O", 0.7912, 0.9621, 0.5048], ["O", 0.5949, 0.3293, 0.5579], ["O", 0.6192, 0.0825, 0.7664], ["O", 0.8895, 0.3401, 0.758], ["O", 0.6579, 0.8944, 0.5922], ["O", 0.097, 0.8245, 0.3331], ["O", 0.4883, 0.3754, 0.4084], ["O", 0.4635, 0.9199, 0.5064], ["O", 0.2637, 0.6972, 0.4005], ["O", 0.5766, 0.4858, 0.2921], ["O", 0.2274, 0.6028, 0.2703], ["La", 0.3571, 0.3161, 0.3224], ["Ta", 0.7109, 0.826, 0.3641], ["Ta", 0.7422, 0.0795, 0.6192], ["O", 0.4768, 0.299, 0.7669], ["O", 0.8926, 0.947, 0.4065], ["Ta", 0.5239, 0.9878, 0.7081], ["O", 0.3486, 0.3097, 0.6824], ["O", 0.0094, 0.9132, 0.5528], ["O", 0.9, 0.7648, 0.8851], ["O", 0.0981, 0.8704, 0.6851], ["Ta", 0.488, 0.0609, 0.3456], ["Ta", 0.1446, 0.7826, 0.4013], ["H", 0.8128, 0.9572, 0.2191], ["H", 0.8876, 0.3649, 0.2248], ["H", 0.5665, 0.8689, 0.2147], ["H", 0.9141, 0.6535, 0.2195], ["H", 0.7298, 0.8585, 0.8688], ["H", 0.489, 0.0986, 0.8636], ["H", 0.9606, 0.8419, 0.9054], ["H", 0.0883, 0.3026, 0.9077]]}, "definitions": "The barrier for holes is the channel's valence edge less the insulator's, and that for electrons is the insulator's conduction edge less the channel's. By our own rule, the glass's valence edge passes over one filled level for every 20 anions, which in oxides usually puts it 0.2 to 0.7 eV under the highest, and with nitrogen can put it further. Its conduction edge passes over up to as many empty levels that are spread over fewer than ten atoms.", "run_times": ["r²SCAN and HSE06 on the channel in our DFT code, 2 runs (3 to 12 atoms): 24 to 45 s each on 16 vCPUs (AMD EPYC, Intel Xeon).", "melt, quench and vibrations of the glass with PET-MAD, 6 runs (96 atoms): 793 to 2,011 s each on 4 vCPUs (AMD EPYC, Intel Xeon).", "r²SCAN relaxation of the glass in our DFT code, 6 runs (96 atoms): 142 to 574 s each on 16 vCPUs (AMD EPYC, Intel Xeon).", "levels of the glass in our DFT code, once with HSE06 and twice with dielectric-dependent PBE0, 6 runs (96 atoms): 222 to 411 s each on 16 vCPUs (AMD EPYC, Intel Xeon).", "melt and quench of the film with PET-MAD, 16 runs (127 atoms): 1,519 to 6,025 s each on 4 vCPUs (AMD EPYC).", "relaxation of the sheet on the film with PET-MAD and D3, 16 runs (163 atoms): 320 to 909 s each on 4 vCPUs (AMD EPYC).", "r²SCAN+rVV10 relaxation of the stack in our DFT code, 16 runs (163 atoms): 74 to 170 s each on 16 vCPUs (AMD EPYC, Intel Xeon)."]}